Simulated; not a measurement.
{"formula": "BaF2", "space_group": "Fm-3m", "property": "a first look at the mean thermal expansion and, from orthorhombic up, each axis's", "method": {"name": "quasi-harmonic phonons in a learned potential, starting from the crystal as relaxed in r²SCAN", "program": "the learned potential PET-OMat", "settings": {"potential": "PET-OMat"}, "run_in": "PET-OMat", "by_quantity": ["bulk modulus: PET-OMat, Reuss's bound at 300 K, on a structure that the potential relaxed and DFT didn't", "Grüneisen parameter, linear thermal expansion: PET-OMat, quasi-harmonic to first order, on a structure that the potential relaxed and DFT didn't, at 300 K", "heat capacity: PET-OMat, quasi-harmonic to first order, at constant pressure, on a structure that the potential relaxed and DFT didn't, at 300 K"], "in_general": "The potential, not DFT, relaxes the crystal, whose phonons are calculated with it pulled and pushed. Grüneisen's relation gives the expansion, at the volume of 0 K. A potential's phonons can change erratically with strain. Which axis expands most is often wrong. The potential gives the forces and stresses. Our own scripts relax the crystal and take its compliance and force constants by finite differences, phonopy interpolates those, and the scripts sum over the modes.", "caveats": ["This first-order formula was chosen here over the full quasi-harmonic one because it matched measured expansions better, and this crystal may have been among those compared."]}, "notes": ["Thermal expansion, quasi-harmonic to first order, in the learned potential PET-OMat, which learned PBE. The potential itself relaxed the crystal, to 20.63 Å³ per atom, and every value here is for that structure, which DFT didn't relax. The phonons are on a dense mesh, with the crystal pulled and pushed a little. It leaves out electrons, spins, defects, melting and other changes of phase, and any anharmonicity beyond the modes' shift with strain."], "structure": {"cell": {"a": 6.195}, "sites": [["Ba", "4a", 0, 0, 0], ["F", "8c", 0.25, 0.25, 0.25]], "relaxed_in": "r²SCAN", "starting_structure": "a measured one from the Crystallography Open Database"}, "values": {"mean_linear_thermal_expansion_at_300_K_by_a_learned_potential_in_10⁻⁶/K": 19.9, "mean_linear_thermal_expansion_from_300_to_1000_K_by_a_learned_potential_in_10⁻⁶/K": null, "mean_Grüneisen_parameter_at_300_K_by_a_learned_potential": 1.66, "thermal_pressure_coefficient_at_300_K_by_a_learned_potential_in_MPa/K": 3.1, "Reuss_bulk_modulus_at_300_K_by_a_learned_potential_in_GPa": "48.5 (and 54.1 at 0 K without vibrations)", "heat_capacity_at_constant_pressure_at_300_K_by_a_learned_potential_in_J/(K·mol_of_atoms)": 24.1, "thermal_expansion_along_a_at_300_K_by_a_learned_potential_in_10⁻⁶/K": 19.9, "thermal_expansion_along_b_at_300_K_by_a_learned_potential_in_10⁻⁶/K": 19.9, "thermal_expansion_along_c_at_300_K_by_a_learned_potential_in_10⁻⁶/K": 19.9}, "notes_on_the_results": {"notes": ["At 300 K the mean linear coefficient is 19.9 × 10⁻⁶/K. The mean coefficient is 12.6 at 100 K, 18.4 at 200 K, 20.5 at 400 K, 20.8 at 500 K and 21.0 at 700 K. By 1000 K its mean length has changed by over 1.7%, beyond which this first-order theory isn't trusted. At face value, and if the crystal stays solid, it gives an average of 20.9 from 300 to 1000 K, which isn't counted as a result. The modes and the stiffness are kept as at 0 K, so a real crystal's coefficient usually rises further when hot.", "At 300 K the coefficient is the mean Grüneisen parameter, 1.66, times the heat capacity, 1.86 J/(K cm³), over three times the bulk modulus, 51.8 GPa by Reuss's bound, all at the volume that zero-point motion gives at 0 K. The first two multiply to the thermal pressure coefficient, by which the pressure rises at fixed volume: 3.10 MPa/K.", "The lowest third of the modes, at 92 cm⁻¹ on average and with 90% of their kinetic energy on Ba, have a Grüneisen parameter of 1.07, and add 4.5 × 10⁻⁶/K to the mean coefficient. For the middle third (176 cm⁻¹, 92% on F) those are 2.42 and 9.7, and for the highest (247 cm⁻¹, 98% on F) 1.51 and 5.7.", "Zero-point motion changes the static crystal's volume by +0.82%, and warming to 300 K by a further +1.22%. That takes the bulk modulus from the static crystal's 54.1 GPa to 48.5. The heat capacity at 300 K is 23.4 J/(K·mol of atoms) at constant volume, and 24.1 at constant pressure."]}, "run_times": {"this_calculation": ["The learned potential PET-OMat, relaxation (3 atoms): 16 s on 4 vCPUs (AMD EPYC).", "The learned potential PET-OMat, relaxation, and quasi-harmonic phonons in supercells (3-atom unit cell): 44 s on 4 vCPUs (AMD EPYC).", "Together these used 4.0 vCPU-minutes."]}}